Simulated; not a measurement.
{"formula": "NaCuZnF6", "space_group": "P-31c", "property": "electric field gradients and quadrupole couplings", "method": {"name": "r²SCAN", "program": "dft", "known_error": "In our tests on 74 crystals, none a known magnet or with a U, 83 quadrupole couplings lay typically 10% from the measured ones, but small ones can be far off, and in four salts with nearly degenerate d orbitals Fe's Mössbauer splittings were mostly 1.6 to 3 times too large."}, "notes": ["The gradients are for atoms at rest. Vzz is the tensor's principal value of largest size. A coupling is the size of eQVzz/h, for the isotope's tabulated quadrupole moment Q (Stone, IAEA, INDC(NDS)-0833, 2021).", "The gradients are those of the magnetic state, whose order, uneven filling of the orbitals or slight distortion can give a site a gradient or an asymmetry that the structure's symmetry forbids. Where it makes a site's atoms differ, the largest is given. An NQR line leaves out the hyperfine field of that order, which would split it.", "The remaining notes are on the crystal's structure and ground state.", "r²SCAN can choose the wrong magnetic order, or give one to a crystal that really has none."], "caution": "The crystal's structure or ground state is in some doubt; see the notes after the results.", "structure": {"cell": {"a": 5.174, "c": 9.628}, "sites": [["Na", "2b", 0, 0, 0], ["Cu", "2c", "1/3", "2/3", 0.25], ["Zn", "2d", "2/3", "1/3", 0.25], ["F", "12i", 0.0198, 0.3719, 0.1411]], "relaxed_in": "r²SCAN", "starting_structure": "a calculated one from the Alexandria database"}, "values": {"sites": {"Na": {"Vzz_1e21_V_per_m2": -0.117, "asymmetry": 0.0, "isotope": "23Na", "quadrupole_coupling_size_MHz": 0.294, "highest_NQR_line_MHz": 0.147}, "Cu": {"Vzz_1e21_V_per_m2": -0.143, "asymmetry": 0.0, "Vzz_axis": "along c", "isotope": "63Cu", "quadrupole_coupling_size_MHz": 0.762, "highest_NQR_line_MHz": 0.381}, "Zn": {"Vzz_1e21_V_per_m2": 2.41, "asymmetry": 0.0, "isotope": "67Zn", "quadrupole_coupling_size_MHz": 7.12, "highest_NQR_line_MHz": 2.14}, "F": {"Vzz_1e21_V_per_m2": 10.9, "asymmetry": 0.79}}}, "ground_state": {"method": "r²SCAN", "program": "dft", "energy_above_hull_meV_per_atom": 0, "magnetic_order": "ferromagnetic", "kind_of_order_is_decided_in_this_method": false}, "notes_on_the_results": {"notes": ["By Löwdin's projections, Cu's d orbitals hold 8.78 electrons, and dxy + dx²−y² − (dxz + dyz)/2 − dz² is −0.02, with z along the axis of Vzz. These counts move charge from anions to cations, so they compare only between sites with like neighbours, and to about 0.03 electron. A positive imbalance makes Vzz more positive, but uneven p orbitals, which aren't counted, often outweigh it.", "The remaining notes are on the crystal's structure and ground state.", "The magnetic order is undecided, since the lowest states are too close to rank with confidence.", "Without a U, the gap in r²SCAN of a compound with moments on an open d shell can be several times too narrow."]}, "run_times": {"this_property": ["r²SCAN single point with electric field gradients (18 atoms, 196 k-points, spin-polarised): 15 s on 16 vCPUs (Intel Xeon).", "r²SCAN single point (18 atoms, 196 k-points, spin-polarised): 18 s on 16 vCPUs (Intel Xeon).", "Together these used 8.8 vCPU-minutes."]}}